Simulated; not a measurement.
{"material": "amorphous Ba₀.₈La₀.₂O₁.₁ on 4H-SiC", "family": "amorphous insulators on GaN and silicon carbide", "design": {"channel": "4H-SiC", "host": "Ba", "guest": "La", "share": 0.2, "nitrogen": 0}, "what": "one cell of amorphous Ba₀.₈La₀.₂O₁.₁", "formula": "Ba32La8O44", "method": "Quenched from the melt with the learned potential PET-MAD, which also gave the vibrations, and relaxed with its cell in r²SCAN (our DFT code). The gap with vibrations is from one snapshot, so its difference from the gap at rest is noisy. A gap is at Γ. It passes over one filled level for every 20 anions, and up to as many empty ones that are spread over fewer than ten atoms. Our DFT code is version 0.2.0, and VASP is version 6.6.1, in our patched build r10. PET-MAD gives forces in two ways, as the gradient of its energy and by a quicker direct prediction, which needn't agree with it. This cell was quenched with the gradient, and the glasses in the method's own check against measurements with the direct forces. The optical permittivity is from r²SCAN in VASP.", "check_against_measurements": {"summary": "Barriers for holes were compared with 18 photoemission values from three groups, mostly of simple oxides on GaN. A change of insulator within one group's values was 0.63 eV off, against 1.03 eV for predicting no change, but among the metal oxides alone it was hardly better than predicting no change. Barriers for electrons failed the same check (1.6 eV off, no better than no change), and oxynitrides, the interface's own dipole and the other properties are unchecked.", "properties": {"barrier for holes": {"bar": "missed, with an error in a change of 0.63 eV, where 0.5 was allowed and predicting no change gives 1.03", "least_change_taken_as_resolved": "0.65 eV"}}, "failed": {"barrier for electrons": "an error in a change of 1.63 eV, against a bar of 0.50 and 1.60 for predicting no change"}}, "known_limit": "Against 12 measured cases on GaN and SiC, ten of this method's conduction edges were within about 0.8 eV, as often high as low. MgO's was about 3 eV too low, and that of an oxide of Al and Ti 1.5 eV too high. So a change in the barrier for electrons between insulators was no better than predicting none.", "caveats": ["By our own rule, a cell is partly crystallised if its cations' strongest Bragg peak is over half a perfect crystal's. Glassy ones have 0.15 to 0.4 of it, and some lie between.", "The hybrid's gaps of these glasses can miss those of real films by about 2 eV either way. Silica's is 9.9 eV against a measured 8.9 (Afanas'ev and Stesmans, 2000), and MgO's barriers on GaN are 2.3 eV for holes and 0.1 for electrons, against a measured 1.2 and 2.8 (Supardan and colleagues, 2019)."], "quench_ps": 13.8, "partly_crystallised": false, "density_g_cm3": 5.393, "optical_permittivity_zz": 3.758, "gap_ev": {"r2scan": 2.817, "hse06": 3.708, "dielectric_dependent_pbe0": 4.563, "dielectric_dependent_pbe0_with_vibrations": 4.388}, "cations": {"Ba": {"anions_around": 5.094, "median_bond_angstrom": 2.672}, "La": {"anions_around": 5.0, "median_bond_angstrom": 2.372}}, "largest_force_left_ev_angstrom": 0.032, "structure_from_learned_potential": {"lattice_angstrom": [[12.483, 0.0, 0.0], [0.0, 12.483, 0.0], [0.0, 0.0, 12.483]], "sites_fractional": [["Ba", 0.5188, 0.754, 0.2915], ["O", 0.2679, 0.4289, 0.4202], ["O", 0.4326, 0.8702, 0.8577], ["Ba", 0.9294, 0.6962, 0.299], ["Ba", 0.4518, 0.5535, 0.5044], ["O", 0.1013, 0.9064, 0.6846], ["O", 0.0404, 0.7158, 0.8909], ["O", 0.2899, 0.424, 0.11], ["O", 0.3682, 0.8816, 0.2123], ["O", 0.1344, 0.7014, 0.3563], ["O", 0.2022, 0.7409, 0.115], ["O", 0.2239, 0.9516, 0.945], ["O", 0.46, 0.5592, 0.292], ["O", 0.02, 0.2069, 0.965], ["Ba", 0.0816, 0.0651, 0.8292], ["O", 0.2723, 0.6444, 0.6528], ["O", 0.669, 0.1072, 0.9192], ["Ba", 0.4159, 0.3484, 0.2789], ["Ba", 0.118, 0.7511, 0.5458], ["O", 0.9622, 0.4766, 0.9708], ["Ba", 0.7217, 0.8338, 0.1314], ["La", 0.6829, 0.0756, 0.744], ["La", 0.3636, 0.8145, 0.037], ["Ba", 0.4433, 0.0078, 0.3547], ["Ba", 0.1648, 0.5548, 0.9883], ["O", 0.5265, 0.675, 0.6952], ["Ba", 0.8989, 0.8456, 0.7339], ["O", 0.9013, 0.4717, 0.3303], ["Ba", 0.2488, 0.563, 0.2656], ["O", 0.4088, 0.42, 0.6551], ["O", 0.3479, 0.6441, 0.9389], ["O", 0.5404, 0.7444, 0.0748], ["Ba", 0.8644, 0.5098, 0.5267], ["O", 0.4944, 0.0825, 0.6988], ["O", 0.7261, 0.7419, 0.3318], ["Ba", 0.3453, 0.314, 0.8248], ["Ba", 0.6937, 0.7111, 0.5737], ["O", 0.7672, 0.6282, 0.792], ["Ba", 0.705, 0.5262, 0.2668], ["La", 0.8755, 0.6384, 0.9446], ["O", 0.8111, 0.642, 0.12], ["Ba", 0.6222, 0.7781, 0.8616], ["La", 0.1917, 0.8559, 0.2801], ["Ba", 0.4783, 0.5375, 0.0629], ["O", 0.5476, 0.8584, 0.4681], ["O", 0.2476, 0.1411, 0.7619], ["La", 0.8821, 0.1986, 0.5815], ["O", 0.0751, 0.2518, 0.2253], ["O", 0.9121, 0.714, 0.5454], ["Ba", 0.7336, 0.9284, 0.4304], ["Ba", 0.2093, 0.7858, 0.8065], ["La", 0.3814, 0.0485, 0.8613], ["O", 0.6884, 0.8909, 0.6947], ["Ba", 0.9657, 0.091, 0.296], ["Ba", 0.5789, 0.2644, 0.0036], ["O", 0.1923, 0.4342, 0.8211], ["O", 0.8186, 0.1813, 0.1632], ["O", 0.6419, 0.0014, 0.2687], ["Ba", 0.8471, 0.0795, 0.9952], ["O", 0.0367, 0.156, 0.4779], ["Ba", 0.6639, 0.4573, 0.7374], ["Ba", 0.1833, 0.0582, 0.5698], ["Ba", 0.0509, 0.8598, 0.0366], ["Ba", 0.0772, 0.3433, 0.3968], ["La", 0.4023, 0.5754, 0.7771], ["O", 0.7934, 0.1351, 0.427], ["Ba", 0.5234, 0.2547, 0.5752], ["O", 0.3984, 0.1818, 0.9855], ["O", 0.841, 0.8555, 0.9586], ["O", 0.5081, 0.2, 0.3821], ["O", 0.6086, 0.3507, 0.191], ["O", 0.7093, 0.2522, 0.6649], ["Ba", 0.1968, 0.4587, 0.6154], ["O", 0.0084, 0.896, 0.2354], ["O", 0.5179, 0.4448, 0.8834], ["O", 0.9783, 0.3653, 0.6074], ["Ba", 0.9217, 0.3569, 0.1359], ["Ba", 0.0033, 0.3535, 0.825], ["Ba", 0.4565, 0.876, 0.6374], ["O", 0.6511, 0.5091, 0.5285], ["La", 0.6787, 0.1841, 0.2862], ["O", 0.884, 0.0755, 0.7262], ["O", 0.2564, 0.923, 0.4435], ["Ba", 0.2006, 0.235, 0.0728]]}, "structure_after_r2scan": {"lattice_angstrom": [[12.13, -0.356, -0.105], [-0.356, 12.247, -0.113], [-0.105, -0.113, 12.884]], "sites_fractional": [["Ba", 0.5178, 0.7611, 0.2872], ["O", 0.2873, 0.4224, 0.4187], ["O", 0.4164, 0.883, 0.8583], ["Ba", 0.9317, 0.6838, 0.3172], ["Ba", 0.439, 0.5572, 0.4983], ["O", 0.1013, 0.9107, 0.693], ["O", 0.0267, 0.6917, 0.9051], ["O", 0.2867, 0.4242, 0.0949], ["O", 0.3657, 0.9077, 0.219], ["O", 0.1471, 0.6821, 0.3701], ["O", 0.2175, 0.725, 0.1378], ["O", 0.197, 0.9292, 0.9765], ["O", 0.4691, 0.555, 0.2785], ["O", 0.0323, 0.225, 0.9716], ["Ba", 0.098, 0.0628, 0.8502], ["O", 0.2737, 0.6615, 0.6553], ["O", 0.6334, 0.0973, 0.8814], ["Ba", 0.4282, 0.3444, 0.268], ["Ba", 0.1103, 0.7494, 0.5516], ["O", 0.8294, 0.4264, 0.9277], ["Ba", 0.7338, 0.851, 0.1402], ["La", 0.6896, 0.0875, 0.7136], ["La", 0.3533, 0.8338, 0.0481], ["Ba", 0.451, 0.012, 0.3778], ["Ba", 0.1601, 0.5473, 0.9845], ["O", 0.5265, 0.6988, 0.7058], ["Ba", 0.8982, 0.8478, 0.7596], ["O", 0.8851, 0.4529, 0.3149], ["Ba", 0.2472, 0.5495, 0.2595], ["O", 0.3925, 0.4276, 0.6668], ["O", 0.3337, 0.6494, 0.9362], ["O", 0.5454, 0.7655, 0.0684], ["Ba", 0.8348, 0.4691, 0.5079], ["O", 0.5, 0.0808, 0.6686], ["O", 0.7256, 0.747, 0.314], ["Ba", 0.3314, 0.3288, 0.8411], ["Ba", 0.6957, 0.7043, 0.5899], ["O", 0.7599, 0.6627, 0.7947], ["Ba", 0.707, 0.5302, 0.238], ["La", 0.8538, 0.6158, 0.9424], ["O", 0.8374, 0.6563, 0.1146], ["Ba", 0.6155, 0.8119, 0.8664], ["La", 0.2007, 0.8444, 0.2967], ["Ba", 0.4671, 0.554, 0.0562], ["O", 0.5446, 0.831, 0.4731], ["O", 0.265, 0.1392, 0.7714], ["La", 0.9052, 0.1888, 0.5777], ["O", 0.0845, 0.2522, 0.2265], ["O", 0.9039, 0.6746, 0.5239], ["Ba", 0.7391, 0.9175, 0.4378], ["Ba", 0.2051, 0.7885, 0.8174], ["La", 0.4268, 0.0679, 0.8463], ["O", 0.7256, 0.9091, 0.668], ["Ba", 0.9762, 0.0829, 0.2974], ["Ba", 0.6051, 0.2854, 0.9942], ["O", 0.1668, 0.441, 0.8147], ["O", 0.8228, 0.1571, 0.1567], ["O", 0.6389, 0.9948, 0.2841], ["Ba", 0.8354, 0.0927, 0.9662], ["O", 0.0595, 0.152, 0.479], ["Ba", 0.6721, 0.4604, 0.7558], ["Ba", 0.2027, 0.0606, 0.5849], ["Ba", 0.0312, 0.8325, 0.06], ["Ba", 0.0881, 0.3425, 0.3961], ["La", 0.403, 0.5863, 0.7753], ["O", 0.8113, 0.1317, 0.423], ["Ba", 0.5268, 0.2845, 0.5674], ["O", 0.4133, 0.1972, 0.9784], ["O", 0.8459, 0.8905, 0.9558], ["O", 0.5226, 0.2106, 0.3814], ["O", 0.6217, 0.34, 0.183], ["O", 0.7271, 0.2678, 0.649], ["Ba", 0.1853, 0.462, 0.6231], ["O", 0.0174, 0.883, 0.2594], ["O", 0.5211, 0.4577, 0.8884], ["O", 0.9868, 0.3608, 0.5939], ["Ba", 0.9227, 0.3381, 0.13], ["Ba", 0.9712, 0.335, 0.8164], ["Ba", 0.4291, 0.8601, 0.6223], ["O", 0.6272, 0.4927, 0.5485], ["La", 0.6899, 0.1791, 0.2872], ["O", 0.902, 0.1148, 0.7522], ["O", 0.2667, 0.911, 0.464], ["Ba", 0.2119, 0.2242, 0.0782]]}, "run_times": ["r²SCAN and HSE06 on the channel's crystal in our DFT code (8 atoms): 8 s on 16 vCPUs (Intel Xeon).", "melt and quench of the insulator on the channel with PET-MAD, 10 runs (264 atoms): 775 to 1,111 s each on 16 vCPUs (AMD EPYC).", "r²SCAN relaxation of the stack in our DFT code, 10 runs (360 atoms): 279 to 1,041 s each on 16 vCPUs (Intel Xeon).", "melt, quench and vibrations of the glass with PET-MAD, on its energy's gradient, 6 runs (84 atoms): 1,985 to 2,162 s each on 4 vCPUs (AMD EPYC).", "r²SCAN relaxation of the glass in our DFT code, 6 runs (84 atoms): 263 to 929 s each on 16 vCPUs (AMD EPYC, Intel Xeon).", "levels of the glass in our DFT code, once with HSE06 and twice with dielectric-dependent PBE0, 6 runs (84 atoms): 376 to 564 s each on 16 vCPUs (Intel Xeon)."]}